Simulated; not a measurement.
{"formula": "Ta4MoSe10", "space_group": "Cm", "property": "relaxed structure and formation energy", "method": {"name": "r²SCAN+rVV10", "program": "dft", "known_error": "On layered crystals in our tests, it missed measured formation enthalpies by 0.08 eV per atom and volumes by 1.9% on average. Its competing phases and elements may have used any of our builds. Put on one zero, their energies agreed within 0.13 meV per atom in nine of ten, but about one magnetic run in fifty ended in another state."}, "notes": ["A learned potential took the relaxation's first steps, and DFT finished it. No distortion of lower symmetry was looked for, except any that an order of spins or orbitals brings, so the crystal may be unstable against one.", "In our tests the cohesive energies of 22 transition metals missed by 0.4 eV per atom on average, and a compound carries its elements' errors in proportion.", "The states at the Fermi level are averaged over about 0.1 eV.", "A label such as Ta1 counts that element's sites, in the structure's order.", "The formation energy is relative to bcc Ta, bcc Mo and trigonal Se.", "The magnetic orders were compared without spin–orbit coupling, which is strong on Ta, and can change which is lowest.", "r²SCAN+rVV10 can give a metal moments that are too large, or that the real one lacks, and can choose the wrong order."], "caution": "Some of these results are doubtful; see the notes after them.", "values": {"formation_energy_eV_per_atom": -0.904, "energy_above_hull_meV_per_atom": 3, "cohesive_energy_eV_per_atom": 5.33, "band_gap_eV": 0.0, "states_at_fermi_level_per_eV_per_atom": 0.2, "unenhanced_sommerfeld_coefficient_mJ_per_K2_per_mol_of_atoms": 0.48, "density_g_per_cm3": 8.14, "volume_Å3_per_atom": 21.9, "magnetic_order": "ferromagnetic", "kind_of_order_is_decided_in_this_method": false, "net_moment_μB_per_formula_unit": 1.83, "formation_energy_with_spin_orbit_eV_per_atom": -0.902, "band_gap_with_spin_orbit_eV": 0.0, "states_at_fermi_level_with_spin_orbit_per_eV_per_atom": 0.24, "dimensions_of_bonding": 2, "is_polar": true, "nearest_neighbours_Å": {"Ta–Se": 2.52, "Mo–Se": 2.57}, "neighbours": {"Ta1 and Ta2": "6 Se at 2.52 to 2.62 Å, 2 Mo at 3.24 to 3.37 Å and 4 Ta at 3.43 to 3.56 Å [TaSe₆ trigonal prism]", "Ta3 and Ta4": "6 Se at 2.58 to 2.60 Å and 6 Ta at 3.43 to 3.56 Å [TaSe₆ trigonal prism]", "Mo": "6 Se at 2.57 Å and 4 Ta (2 at 3.24 and 2 at 3.37 Å) [MoSe₆ trigonal prism]", "Se1 and Se10": "1 Ta at 2.52 Å and 2 Mo at 2.57 Å", "Se2, Se3, Se4, Se5, Se8 and Se9": "3 Ta at 2.58 to 2.62 Å", "Se6 and Se7": "1 Mo at 2.57 Å and 2 Ta at 2.57 Å"}, "shortest_distances_of_other_pairs_Å": {"Mo–Mo": 3.43}, "lowest_mixture_of_other_formulas": [{"formula": "TaSe2", "space_group": "R3m", "share_of_atoms": 0.6, "formation_energy_eV_per_atom": -0.943, "structure_is_from": "the Materials Project"}, {"formula": "TaMoSe4", "space_group": "Pm", "share_of_atoms": 0.4, "formation_energy_eV_per_atom": -0.851, "structure_is_from": "our own calculations"}], "energy_above_that_mixture_meV_per_atom": 3}, "structure": {"cell": {"a": 18.92, "b": 3.425, "c": 10.226, "beta": 97.54}, "sites": [["Ta", "2a", 0, 0, 0], ["Ta", "2a", 0.1911, 0, 0.6187], ["Ta", "2a", 0.3942, 0, 0.2101], ["Ta", "2a", 0.7934, 0, 0.4131], ["Mo", "2a", 0.5932, 0, 0.8148], ["Se", "2a", 0.1328, 0, 0.9966], ["Se", "2a", 0.1907, 0, 0.3626], ["Se", "2a", 0.328, 0, 0.6012], ["Se", "2a", 0.3947, 0, 0.9584], ["Se", "2a", 0.5292, 0, 0.1934], ["Se", "2a", 0.5905, 0, 0.5633], ["Se", "2a", 0.7278, 0, 0.8028], ["Se", "2a", 0.7916, 0, 0.1583], ["Se", "2a", 0.9295, 0, 0.3979], ["Se", "2a", 0.9934, 0, 0.7527]], "relaxed_in": "r²SCAN+rVV10", "before_relaxation": {"source": "a calculated one from the Alexandria database", "space_group": "Cm", "cell": {"a": 19.571, "b": 3.44, "c": 10.529, "beta": 94.41}, "sites": [["Ta", "2a", 0, 0, 0], ["Ta", "2a", 0.191, 0, 0.6185], ["Ta", "2a", 0.393, 0, 0.2134], ["Ta", "2a", 0.7955, 0, 0.4088], ["Mo", "2a", 0.5939, 0, 0.8127], ["Se", "2a", 0.1295, 0, 0.989], ["Se", "2a", 0.1955, 0, 0.3692], ["Se", "2a", 0.3238, 0, 0.5926], ["Se", "2a", 0.3987, 0, 0.965], ["Se", "2a", 0.5254, 0, 0.1864], ["Se", "2a", 0.5938, 0, 0.5677], ["Se", "2a", 0.7248, 0, 0.7962], ["Se", "2a", 0.7951, 0, 0.161], ["Se", "2a", 0.9278, 0, 0.3924], ["Se", "2a", 0.9974, 0, 0.758]]}}, "notes_on_the_results": {"notes": ["The values with spin–orbit coupling rest on a further run, with no atom moved and the spins started along c. All the others leave it out. The coupling's change in the states at the Fermi level is only rough, above all near a band's edge, since its tetrahedra aren't corrected for the bands' curvature.", "The hull is built from a list of measured and predicted phases of these elements, in the same method. Most of those were relaxed by a learned potential and then loosely by DFT, which in a few left the potential's cell as it was. Where a further search of such a phase's structure and magnetic order ended lower and lowers the hull, that result counts.", "Through their 6 Se, Ta1 and Ta2 each share edges with 4 Ta and 2 Mo. Through their 6 Se, Ta3 and Ta4 each share edges with 6 Ta. Through its 6 Se, Mo shares edges with 4 Ta and 2 Mo.", "The strongest bonds, judged by their lengths, form layers, and the shortest contact between those is Se–Se at 3.66 Å.", "Another structure of this formula, one from the Materials Project in space group R3m, lies 10 meV per atom above the crystal.", "The magnetic order is undecided, since the lowest states are too close to rank with confidence.", "It has no gap, as the valence and conduction bands overlap, by at least 0.53 eV.", "With spin–orbit coupling it has no gap, as the valence and conduction bands, of both spins together, overlap by at least 0.17 eV. Without it there is none, as they overlap by at least 0.20 eV. The two overlaps come from different k-points, so a change in them needn't all be the coupling's."]}, "run_times": {"relaxation_and_ground_state": ["The learned potential PET-MAD, first guess at the structure, which DFT may not use (15 atoms): 9 s on 4 vCPUs (Intel Xeon).", "r²SCAN+rVV10 single point, 25 runs: from 10 s (15 atoms, 120 k-points, light settings) to 5.7 min (30 atoms, 60 k-points, spin-polarised, light settings) on 16 vCPUs (AMD EPYC), summing to 27 min.", "r²SCAN+rVV10 relaxation, 6 runs (spin-polarised): from 72 s (15 atoms, 320 k-points, 2 steps) to 3.6 min (30 atoms, 160 k-points, 2 steps) on 16 vCPUs (AMD EPYC), summing to 15 min.", "r²SCAN+rVV10 single point with band energies, 5 runs (15 atoms, 320 k-points, spin-polarised): from 67 s (bands at 15 k-points) to 89 s (bands at 217 k-points) on 16 vCPUs (AMD EPYC), summing to 6.4 min.", "r²SCAN+rVV10 single point with density of states (15 atoms, 60 k-points, 480-point k-mesh for the density of states, spin-polarised): 60 s on 16 vCPUs (AMD EPYC).", "r²SCAN+rVV10+SOC single point with density of states (15 atoms, 60 k-points, 480-point k-mesh for the density of states): 3.0 min on 16 vCPUs (AMD EPYC).", "r²SCAN+rVV10+SOC single point with band energies (15 atoms, 60 k-points, bands at 17 k-points): 71 s on 16 vCPUs (AMD EPYC).", "Together these used 14 vCPU-hours."]}}